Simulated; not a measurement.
{"formula": "Ba2Pd3CuSb4", "space_group": "P-4m2", "property": "electric field gradients and quadrupole couplings", "method": {"name": "r²SCAN", "program": "our DFT code", "known_error": "In our tests on 74 crystals, 83 quadrupole couplings of various elements lay typically 10% from the measured ones, and within 25% four times in five, though small ones can be far off."}, "notes": ["The gradients are for atoms at rest. Vzz is the tensor's principal value of largest size. A coupling is the size of eQVzz/h, for the isotope's tabulated quadrupole moment Q (Stone, IAEA, INDC(NDS)-0833, 2021). A site's number counts its element's sites in the structure's order.", "Spin–orbit coupling is left out, which can move the gradients at and beside Sb. In our tests it moved some heavy elements' by next to nothing, and Bi's in Bi₂Se₃ by over half."], "caution": "Some of these results are doubtful; see the notes after them.", "structure": {"cell": {"a": 4.744, "c": 10.832}, "sites": [["Ba", "2g", 0, 0.5, 0.2423], ["Pd", "1a", 0, 0, 0], ["Pd", "2g", 0, 0.5, 0.6235], ["Cu", "1b", 0.5, 0.5, 0], ["Sb", "1c", 0.5, 0.5, 0.5], ["Sb", "1d", 0, 0, 0.5], ["Sb", "2g", 0, 0.5, 0.8769]], "relaxed_in": "r²SCAN", "starting_structure": "a calculated one from the Alexandria database"}, "values": {"sites": {"Ba": {"Vzz_1e21_V_per_m2": 2.36, "asymmetry": 0.87, "isotope": "137Ba", "quadrupole_coupling_size_MHz": 13.5, "highest_NQR_line_MHz": 7.53}, "Pd1": {"Vzz_1e21_V_per_m2": null}, "Pd2": {"Vzz_1e21_V_per_m2": -2.45, "asymmetry": 0.13, "isotope": "105Pd", "quadrupole_coupling_size_MHz": 39.0, "highest_NQR_line_MHz": 11.7}, "Cu": {"Vzz_1e21_V_per_m2": -0.04}, "Sb1": {"Vzz_1e21_V_per_m2": -24.1, "asymmetry": 0.0, "isotope": "121Sb", "quadrupole_coupling_size_MHz": 317, "highest_NQR_line_MHz": 95.0}, "Sb2": {"Vzz_1e21_V_per_m2": -23.1, "asymmetry": 0.0, "isotope": "121Sb", "quadrupole_coupling_size_MHz": 303, "highest_NQR_line_MHz": 91.0}, "Sb3": {"Vzz_1e21_V_per_m2": 4.23, "asymmetry": 0.38, "isotope": "121Sb", "quadrupole_coupling_size_MHz": 55.5, "highest_NQR_line_MHz": 16.2}}}, "ground_state": {"method": "r²SCAN", "program": "our DFT code", "energy_above_hull_meV_per_atom": 6, "magnetic_order": "none"}, "notes_on_the_results": {"notes": ["In 10²¹ V/m², Vzz comes out as −0.17 (asymmetry 0.00) at Pd1. That isn't given as a value, since it changes much with the k-points.", "At Cu, a coarser mesh of k-points changes the gradient by 75%.", "By Löwdin's projections, Cu's d orbitals hold 9.77 electrons, and dxy + dx²−y² − (dxz + dyz)/2 − dz² is 0.00, with z along the axis of Vzz. These counts move charge from anions to cations, so they compare only between sites with like neighbours, and to about 0.03 electron. A positive imbalance makes Vzz more positive, but uneven p orbitals, which aren't counted, often outweigh it.", "The gradient at Pd2 is what is left of large parts that cancel. In our repeats of gradients over 0.3 × 10²¹ V/m² that passed our other checks, our DFT code's and VASP's sizes differed by over a quarter at 3 of 36 sites of Pd and 12 of 55 of Pt.", "At Ba, Pd2, Sb1, Sb2 and Sb3, a coarser mesh of k-points may change the gradient by up to a quarter, or by 0.04 × 10²¹ V/m² where it is small.", "At Cu the asymmetry comes out as 0.00, with Vzz along c, and 63Cu's coupling and highest NQR line as 0.194 and 0.097 MHz. Only Vzz is given as a value, and it shows only that the gradient is near zero, since in a metal so small a one may be mostly the k-mesh's noise.", "Where the asymmetry is near 1, Vzz's sign and axis say little."]}, "run_times": {"this_property": ["Our DFT code, r²SCAN single point with electric field gradients, 2 runs (10 atoms): 25 s (768 k-points) and 39 s (1,620 k-points) on 16 vCPUs (AMD EPYC).", "Our DFT code, r²SCAN single point (10 atoms, 384 k-points): 64 s on 4 vCPUs (AMD EPYC).", "Together these used 21 vCPU-minutes."]}}